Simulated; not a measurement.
{"formula": "Mg5Sn6", "space_group": "Immm", "property": "relaxed structure and formation energy", "method": {"name": "r²SCAN", "program": "dft", "known_error": "On alloys and other crystals with few anions or none in our tests, it missed measured formation enthalpies by 0.05 eV per atom and volumes by 1.5% on average. Its competing phases and elements may have used any of our builds. Put on one zero, their energies agreed within 0.13 meV per atom in nine of ten, but about one magnetic run in fifty ended in another state."}, "notes": ["DFT took every step of the relaxation. No distortion of lower symmetry was looked for, except any that an order of spins or orbitals brings, so the crystal may be unstable against one.", "The values with spin–orbit coupling rest on a further run, with no atom moved. All the others leave it out.", "The hull is built from a list of measured and predicted phases of these elements, in the same method. Most of those were relaxed by a learned potential and then loosely by DFT, which in a few left the potential's cell as it was.", "The states at the Fermi level are averaged over about 0.1 eV.", "A label such as Mg1 counts that element's sites, in the structure's order.", "The formation energy is relative to hcp Mg and grey Sn.", "Our list of phases has no other structure of this formula, so none was compared.", "r²SCAN puts grey tin, the reference for Sn, about 0.1 eV per atom too far below white tin, the metal (against the real difference in Mehl et al., arXiv:2010.07168). So a metal's formation energy can be about 0.1 eV too high for each Sn atom, as our fit to measured intermetallics also finds, with a wide scatter. That changes its energy above the hull only where elemental Sn is a competing phase."], "caution": "Some of these results are doubtful; see the notes after them.", "structure": {"cell": {"a": 5.051, "b": 6.928, "c": 15.48}, "sites": [["Mg", "2a", 0, 0, 0], ["Mg", "4i", 0, 0, 0.3179], ["Mg", "4j", 0.5, 0, 0.1664], ["Sn", "4h", 0, 0.2254, 0.5], ["Sn", "8l", 0, 0.261, 0.1551]], "relaxed_in": "r²SCAN", "before_relaxation": {"source": "a calculated one from the Alexandria database", "space_group": "C2/m", "cell": {"a": 8.66, "b": 15.204, "c": 5.244, "beta": 126.69}, "sites": [["Mg", "2a", 0, 0, 0], ["Mg", "4g", 0, 0.3185, 0], ["Mg", "4h", 0, 0.1664, 0.5], ["Sn", "4i", 0.2722, 0, 0.7711], ["Sn", "8j", 0.236, 0.3452, 0.7355]]}}, "values": {"formation_energy_eV_per_atom": -0.025, "energy_above_hull_meV_per_atom": 152, "cohesive_energy_eV_per_atom": 2.58, "band_gap_eV": 0.0, "states_at_fermi_level_per_eV_per_atom": 0.38, "unenhanced_sommerfeld_coefficient_mJ_per_K2_per_mol_of_atoms": 0.91, "density_g_per_cm3": 5.11, "volume_Å3_per_atom": 24.62, "magnetic_order": "none", "formation_energy_with_spin_orbit_eV_per_atom": -0.023, "band_gap_with_spin_orbit_eV": 0.0, "states_at_fermi_level_with_spin_orbit_per_eV_per_atom": 0.39, "dimensions_of_bonding": 3, "is_polar": false, "nearest_neighbours_Å": {"Mg–Sn": 3.01, "Sn–Sn": 3.12}, "neighbours": {"Mg1": "8 Sn (4 at 3.01 and 4 at 3.16 Å) and 4 Mg at 3.61 Å", "Mg2": "8 Sn (4 at 3.05, 2 at 3.10 and 2 at 3.22 Å) and 4 Mg (2 at 3.45 and 2 at 3.47 Å)", "Mg3": "8 Sn (4 at 3.11, 2 at 3.20 and 2 at 3.22 Å) and 6 Mg (2 at 3.45, 2 at 3.47 and 2 at 3.61 Å)", "Sn1": "5 Sn (1 at 3.12 and 4 at 3.49 Å) and 6 Mg (2 at 3.16, 2 at 3.20 and 2 at 3.22 Å)", "Sn2": "7 Mg at 3.01 to 3.22 Å and 3 Sn (1 at 3.31 and 2 at 3.49 Å)"}, "lowest_mixture_of_other_formulas": [{"formula": "Mg2Sn", "space_group": "Fm-3m", "share_of_atoms": 0.682, "formation_energy_eV_per_atom": -0.26, "structure_is_from": "the Materials Project"}, {"formula": "Sn", "share_of_atoms": 0.318}], "energy_above_that_mixture_meV_per_atom": 152, "lower_form_from_a_second_start": {"space_group": "Immm", "cell": {"a": 4.585, "b": 8.589, "c": 13.773}, "sites": [["Mg", "2a", 0, 0, 0], ["Mg", "4i", 0, 0, 0.3423], ["Mg", "4j", 0.5, 0, 0.1699], ["Sn", "4h", 0, 0.2493, 0.5], ["Sn", "8l", 0, 0.2505, 0.1647]]}}, "notes_on_the_results": {"notes": ["The crystal's relaxation began in space group C2/m with 11 atoms in the primitive cell, and ended within 0.03 Å of the higher symmetry of space group Immm.", "Started from a learned potential's guess instead, DFT relaxes the crystal into another form, with space group Immm and 24.65 Å³ per atom, which is 31 meV per atom lower, and which the energy above the hull doesn't count.", "Neighbours in that form: Mg1 has 8 Sn (4 at 3.13 and 4 at 3.15 Å) and 4 Mg at 3.28 Å. Mg2 has 8 Sn (2 at 3.05, 4 at 3.14 and 2 at 3.26 Å) and 2 Mg at 3.30 Å. Mg3 has 8 Sn (2 at 3.13, 4 at 3.14 and 2 at 3.18 Å) and 4 Mg (2 at 3.28 and 2 at 3.30 Å). Sn1 has 6 Mg (2 at 3.05, 2 at 3.15 and 2 at 3.18 Å) and 4 Sn at 3.23 Å. Sn2 has 7 Mg (2 at 3.13, 4 at 3.14 and 1 at 3.26 Å) and 4 Sn (2 at 3.23 and 2 at 3.28 Å).", "The other values and the later notes are of the crystal, and not of that form.", "No lower state came from starting with parallel or opposed spins."]}, "run_times": {"relaxation_and_ground_state": ["The learned potential PET-MAD, first guess at the structure, which DFT may not use (11 atoms): 10 s on 4 vCPUs (AMD EPYC).", "r²SCAN single point, 12 runs (11 atoms): from 10 s (135 k-points, light settings) to 33 s (135 k-points, spin-polarised, light settings) on 4 vCPUs (AMD EPYC), summing to 4.2 min.", "r²SCAN single point (11 atoms, 128 k-points, spin-polarised, light settings): 8 s on 16 vCPUs (AMD EPYC).", "r²SCAN relaxation, 6 runs (11 atoms): from 7 s (63 k-points, 4 steps) to 39 s (160 k-points, 20 steps) on 16 vCPUs (AMD EPYC), summing to 2.5 min.", "r²SCAN single point with band energies (11 atoms, 200 k-points, bands at 162 k-points): 14 s on 16 vCPUs (AMD EPYC).", "r²SCAN single point with density of states (11 atoms, 72 k-points, 576-point k-mesh for the density of states): 10 s on 16 vCPUs (AMD EPYC).", "r²SCAN+SOC single point with density of states (11 atoms, 72 k-points, 576-point k-mesh for the density of states): 25 s on 16 vCPUs (AMD EPYC).", "Together these used 72 vCPU-minutes."]}}